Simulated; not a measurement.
{"formula": "NbNi2S3", "space_group": "P2_1/m", "property": "relaxed structure and formation energy", "method": {"name": "r²SCAN+rVV10", "program": "dft", "known_error": "On layered crystals in our tests, it missed measured formation enthalpies by 0.08 eV per atom and volumes by 1.9% on average. Its competing phases and elements may have used any of our builds. Put on one zero, their energies agreed within 0.13 meV per atom in nine of ten, but about one magnetic run in fifty ended in another state."}, "notes": ["A learned potential took the relaxation's first steps, and DFT finished it. No distortion of lower symmetry was looked for, except any that an order of spins or orbitals brings, so the crystal may be unstable against one.", "The hull is built from a list of measured and predicted phases of these elements, in the same method. Most of those were relaxed by a learned potential and then loosely by DFT, which in a few left the potential's cell as it was.", "In our tests the cohesive energies of 22 transition metals missed by 0.4 eV per atom on average, and a compound carries its elements' errors in proportion.", "The states at the Fermi level are averaged over about 0.1 eV.", "A label such as Ni1 counts that element's sites, in the structure's order.", "The formation energy is relative to ferromagnetic fcc Ni, bcc Nb and orthorhombic S₈.", "Our list of phases has no other structure of this formula, so none was compared."], "structure": {"cell": {"a": 6.475, "b": 3.483, "c": 9.205, "beta": 100.33}, "sites": [["Ni", "2e", 0.0718, 0.25, 0.4222], ["Ni", "2e", 0.5892, 0.25, 0.0876], ["Nb", "2e", 0.231, 0.25, 0.7058], ["S", "2e", 0.5764, 0.25, 0.84], ["S", "2e", 0.732, 0.25, 0.4964], ["S", "2e", 0.9447, 0.25, 0.1726]], "relaxed_in": "r²SCAN+rVV10", "before_relaxation": {"source": "a calculated one from the Alexandria database", "space_group": "P2_1/m", "cell": {"a": 6.858, "b": 3.506, "c": 9.705, "beta": 104.54}, "sites": [["Ni", "2e", 0.0663, 0.25, 0.4281], ["Ni", "2e", 0.589, 0.25, 0.0876], ["Nb", "2e", 0.2302, 0.25, 0.7056], ["S", "2e", 0.5672, 0.25, 0.8471], ["S", "2e", 0.7387, 0.25, 0.4878], ["S", "2e", 0.9345, 0.25, 0.1837]]}}, "values": {"formation_energy_eV_per_atom": -0.752, "energy_above_hull_meV_per_atom": 114, "cohesive_energy_eV_per_atom": 5.06, "band_gap_eV": 0.0, "states_at_fermi_level_per_eV_per_atom": 0.52, "unenhanced_sommerfeld_coefficient_mJ_per_K2_per_mol_of_atoms": 1.23, "density_g_per_cm3": 4.98, "volume_Å3_per_atom": 17.02, "magnetic_order": "none", "dimensions_of_bonding": 2, "is_polar": false, "nearest_neighbours_Å": {"Ni–S": 2.21, "Nb–S": 2.35}, "neighbours": {"Ni1": "4 S (2 at 2.21, 1 at 2.30 and 1 at 2.42 Å), 2 Ni at 2.54 Å and 3 Nb (1 at 2.63 and 2 at 2.73 Å) [NiS₄ tetrahedron, angles 96 to 115°]", "Ni2": "4 S (2 at 2.21, 1 at 2.27 and 1 at 2.29 Å), 2 Ni at 2.51 Å and 2 Nb at 2.69 Å [NiS₄ tetrahedron, angles 101 to 114°]", "Nb": "5 S (1 at 2.35, 2 at 2.46 and 2 at 2.59 Å) and 5 Ni (1 at 2.63, 2 at 2.69 and 2 at 2.73 Å) [1 more S at 3.45 Å]", "S1": "3 Ni (2 at 2.21 and 1 at 2.27 Å) and 1 Nb at 2.35 Å", "S2": "3 Ni (2 at 2.21 and 1 at 2.42 Å) and 2 Nb at 2.59 Å", "S3": "2 Ni at 2.29 and 2.30 Å and 2 Nb at 2.46 Å"}, "shortest_distances_of_other_pairs_Å": {"Nb–Nb": 3.48}, "lowest_mixture_of_other_formulas": [{"formula": "Nb2NiS4", "space_group": "Pnnm", "share_of_atoms": 0.583, "formation_energy_eV_per_atom": -1.168, "structure_is_by_analogy": true}, {"formula": "Ni3S2", "space_group": "R32", "share_of_atoms": 0.417, "formation_energy_eV_per_atom": -0.445, "structure_is_from": "the Materials Project"}], "energy_above_that_mixture_meV_per_atom": 114}, "notes_on_the_results": {"notes": ["Through its 4 S, Ni1 shares edges with 2 Ni and 3 Nb, and corners with 3 Ni (Ni–S–Ni 104 to 120°) and 2 Nb. Through its 4 S, Ni2 shares edges with 2 Ni and 2 Nb, and corners with 3 Ni (Ni–S–Ni 104 to 120°) and 1 Nb. Through its 5 S, Nb shares edges with 5 Ni and 2 Nb, and corners with 3 Ni.", "The strongest bonds, judged by their lengths, form layers, and the shortest contact between those is S–S at 3.48 Å.", "No lower state came from starting with parallel or opposed spins. The first, coarse run had moments, which died in the relaxation."]}, "run_times": {"relaxation_and_ground_state": ["The learned potential PET-OMat, first guess at the structure, which DFT may not use (12 atoms): 7 s on 4 vCPUs (Intel Xeon).", "r²SCAN+rVV10 single point (12 atoms, 48 k-points, spin-polarised): 21 s on 4 vCPUs (AMD EPYC).", "r²SCAN+rVV10 single point, 10 runs (light settings): from 5 s (12 atoms, 168 k-points) to 21 s (24 atoms, 84 k-points, spin-polarised) on 16 vCPUs (AMD EPYC), summing to 2.0 min.", "r²SCAN+rVV10 relaxation, 3 runs (12 atoms): from 18 s (432 k-points, 3 steps) to 38 s (168 k-points, spin-polarised, 9 steps) on 16 vCPUs (AMD EPYC), summing to 93 s.", "r²SCAN+rVV10 single point with band energies (12 atoms, 240 k-points, bands at 274 k-points): 12 s on 16 vCPUs (AMD EPYC).", "Together these used 61 vCPU-minutes."]}}